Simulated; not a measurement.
{"material": "Pnma PtSi(101) on Fm-3m Ir₂P(110)", "family": "joints between two conductors", "design": {"substrate": "Ir2P", "film": "PtSi", "fit": 1}, "method": "One abrupt interface between two stoichiometric slabs in vacuum, at 0 K, with the film strained to the substrate. Indices are on the axes of each space group's standard setting. Each crystal was relaxed beforehand in r²SCAN+rVV10 in VASP. The learned potential PET-MAD ranked its faces and endings, and with D3 chose the arrangement, and but for magnetic metals and some other magnets set the film's thinning and inner displacements and each slab's far face, which DFT holds as they are. r²SCAN+rVV10 in our DFT code (PAW, 480 eV, dipole correction) relaxed up to 6 Å on each side of the interface, and the same atoms of each slab alone, for up to three pairs of endings. The values are those of the pair with the highest work of separation less the cost of its two cuts, which is the potential's less what the bare slabs gain in DFT.", "check_against_measurements": {"summary": "The works were compared with published values for 30 pairs. The 6 pairs of solid elements, whose values rest on estimated surface energies, were 0.27 J/m² off (root mean square), but the 24 of a metal on a carbide, nitride or boride, mostly measured as liquid drops and then raised by 28% (the median by which the solid metals' calculated surface energies exceed their liquids' measured surface tensions), were 1.3 J/m² too high on average, and their differences hardly beat predicting none (1.15 against 1.26 J/m²). The work functions of 41 faces, nearly all of elements, were 0.31 eV off, and 0.11 eV too low on average. Works between other compounds, and the distance, are unchecked. About a fifth of the library was added after this comparison: most of its magnets, ordered alloys and semimetals, every crystal of over 24 atoms, and those with Pr, Nd or a noble gas.", "properties": {"work of separation": {"bar": "missed, with an error in a change of 1.18 J/m², against a bar of 0.45 and 1.44 for predicting no change", "least_change_taken_as_resolved": "1.45 J/m²"}, "contact potential": {"bar": "missed, with an error in a change of 0.41 eV, against a bar of 0.30 and 0.82 for predicting no change", "least_change_taken_as_resolved": "0.45 eV"}}}, "warnings": ["Nothing tests how far the two crystals would react in time, or whether this interface could be grown. Other faces, endings or oxygen contents can give very different values."], "substrate": {"formula": "Ir2P", "space_group": "Fm-3m", "lattice_lengths_A": [5.531, 5.531, 5.531], "face": "(110)", "cells_in_the_ending": 1, "outer_planes_before_relaxing": "Ir₂P, Ir₂P at 2.0 Å", "on_the_relaxed_bare_face": "each element's outermost atom lies at a depth of 0.0 Å for P and 0.0 Å for Ir", "bare_work_function_eV": 5.13}, "film": {"formula": "PtSi", "space_group": "Pnma", "lattice_lengths_A": [5.611, 3.606, 5.932], "face": "(101)", "cells_in_the_ending": 1, "outer_planes_before_relaxing": "Pt₂Si, Si at 0.9 Å, Si at 1.7 Å, Pt₂Si at 2.5 Å", "on_the_relaxed_bare_face": "each element's outermost atom lies at a depth of 0.0 Å for Si and 0.2 Å for Pt", "note": "The lattice lengths are the unstrained crystal's, and the bare levels the strained film's.", "bare_work_function_eV": 5.06}, "fit": "3 cells of PtSi(101) on 4 of Ir₂P(110), with [10-1] along [1-10], in 86.5 Å² and 144 atoms; the film is strained by +2.2% and −4.2% in the plane and +0.4% along its normal", "values": {"work_of_separation_J_per_m2": 3.65, "shortest_distance_across_A": 2.33, "contact_potential_eV": -0.07}, "standard_errors": {}, "definitions": {"work_of_separation_J_per_m2": "The energy to part the interface into two relaxed slabs, with the film still strained.", "shortest_distance_across_A": "The shortest distance between an atom of the substrate and one of the film.", "contact_potential_eV": "The film's work function less the substrate's, on the bare faces that join."}, "search": ["the learned potential PET-MAD, with D3's dispersion, relaxed 32 placings, and has a work of separation of 3.66 J/m² for this one", "Ir₂P ends, before relaxing and in one cell of its face, in Ir₂P, Ir₂P at 2.0 Å", "PtSi ends, before relaxing and in one cell of its face, in Pt₂Si, Si at 0.9 Å, Si at 1.7 Å, Pt₂Si at 2.5 Å"], "other_endings": [], "bonding": "shortest distance across 2.33 Å (Si–Ir, the film's atom first); contacts within 1.17 times their covalent radii and 0.7 Å of both atoms' shortest: Si–Ir 9.2 per nm² at 2.33–2.50 Å, Pt–P 4.6 per nm² at 2.40–2.46 Å, Pt–Ir 18.5 per nm² at 2.77–3.01 Å", "structure": {"cell_A": [[7.822, 0.0, 0.0], [0.0, 11.062, 0.0], [0.0, 0.0, 35.84]], "symbols": "Ir Ir P Ir Ir P Ir Ir P Ir Ir P Ir Ir P Ir Ir P Ir Ir P Ir Ir P Ir Ir P Ir Ir P Ir Ir P Ir Ir P Ir Ir P Ir Ir P Ir Ir P Ir Ir P Ir Ir P Ir Ir P Ir Ir P Ir Ir P Ir Ir P Ir Ir P Ir Ir P Ir Ir P Pt Pt Si Si Si Si Pt Pt Pt Pt Si Si Si Si Pt Pt Pt Pt Si Si Si Si Pt Pt Pt Pt Si Si Si Si Pt Pt Pt Pt Si Si Si Si Pt Pt Pt Pt Si Si Si Si Pt Pt Pt Pt Si Si Si Si Pt Pt Pt Pt Si Si Si Si Pt Pt Pt Pt Si Si Si Si Pt Pt", "substrate_atoms": 72, "positions_from_the_learned_potential_A": [[3.91, 4.17, 6.77], [0.0, 1.36, 6.77], [1.96, 2.77, 6.75], [1.96, 1.38, 8.69], [1.96, 4.15, 8.69], [0.0, 0.0, 8.65], [0.0, 4.15, 10.62], [3.91, 1.38, 10.62], [1.96, 2.77, 10.64], [1.96, 1.38, 12.59], [1.96, 4.15, 12.59], [0.01, 11.06, 12.54], [0.0, 4.14, 14.51], [0.0, 1.39, 14.52], [1.97, 2.77, 14.54], [1.97, 1.4, 16.5], [1.97, 4.13, 16.5], [7.82, 11.04, 16.31], [3.91, 9.7, 6.77], [0.0, 6.89, 6.77], [1.96, 8.3, 6.75], [1.96, 6.92, 8.69], [1.96, 9.68, 8.69], [0.0, 5.53, 8.65], [0.0, 9.68, 10.62], [3.91, 6.91, 10.62], [1.96, 8.3, 10.64], [1.96, 6.92, 12.58], [1.96, 9.68, 12.59], [0.01, 5.54, 12.54], [0.01, 9.65, 14.5], [0.01, 6.94, 14.49], [1.95, 8.3, 14.59], [1.88, 6.9, 16.64], [1.88, 9.69, 16.64], [7.82, 5.55, 16.31], [0.0, 4.17, 6.77], [3.91, 1.36, 6.77], [5.87, 2.77, 6.75], [5.87, 1.38, 8.69], [5.87, 4.15, 8.69], [3.91, 0.0, 8.65], [3.91, 4.15, 10.62], [0.0, 1.38, 10.62], [5.87, 2.77, 10.64], [5.87, 1.38, 12.58], [5.88, 4.15, 12.59], [3.91, 0.0, 12.55], [3.93, 4.13, 14.51], [3.93, 1.4, 14.51], [5.87, 2.76, 14.56], [5.85, 1.39, 16.55], [5.85, 4.13, 16.54], [3.89, 0.02, 16.36], [0.0, 9.7, 6.77], [3.91, 6.89, 6.77], [5.87, 8.3, 6.75], [5.87, 6.92, 8.69], [5.87, 9.68, 8.69], [3.91, 5.53, 8.65], [3.91, 9.68, 10.62], [0.0, 6.91, 10.62], [5.87, 8.3, 10.64], [5.85, 6.91, 12.59], [5.86, 9.68, 12.59], [3.91, 5.53, 12.55], [3.88, 9.67, 14.55], [3.88, 6.92, 14.55], [5.86, 8.3, 14.52], [5.89, 6.91, 16.5], [5.89, 9.68, 16.51], [3.9, 5.51, 16.36], [4.91, 2.76, 28.94], [0.98, 0.91, 28.9], [6.42, 0.91, 29.09], [3.28, 0.91, 28.28], [1.18, 2.75, 27.47], [5.81, 2.76, 26.79], [3.43, 2.75, 26.48], [7.3, 0.92, 26.49], [1.09, 2.76, 24.97], [5.01, 0.9, 24.92], [2.64, 0.91, 24.8], [7.3, 0.92, 24.08], [5.25, 2.74, 23.35], [2.08, 2.76, 22.6], [7.55, 2.76, 22.45], [3.65, 0.94, 22.45], [5.21, 2.75, 20.85], [1.41, 0.78, 20.9], [6.83, 0.93, 20.76], [3.6, 0.97, 19.94], [1.56, 2.76, 18.45], [6.27, 2.76, 18.49], [3.89, 2.77, 18.3], [0.01, 0.93, 18.55], [4.91, 6.44, 28.94], [0.98, 4.59, 28.9], [6.42, 4.6, 29.09], [3.28, 4.6, 28.28], [1.18, 6.44, 27.47], [5.81, 6.44, 26.79], [3.43, 6.44, 26.48], [7.3, 4.6, 26.49], [1.09, 6.45, 24.97], [5.01, 4.59, 24.92], [2.64, 4.6, 24.8], [7.3, 4.61, 24.08], [5.25, 6.43, 23.35], [2.09, 6.43, 22.66], [7.53, 6.45, 22.49], [3.65, 4.57, 22.45], [5.22, 6.43, 20.94], [1.41, 4.73, 20.91], [6.83, 4.58, 20.76], [3.6, 4.56, 19.94], [1.59, 6.54, 19.15], [6.33, 6.48, 18.77], [3.9, 6.53, 18.51], [0.01, 4.6, 18.55], [4.91, 10.13, 28.94], [0.98, 8.28, 28.9], [6.42, 8.29, 29.09], [3.28, 8.28, 28.28], [1.18, 10.13, 27.47], [5.81, 10.13, 26.79], [3.43, 10.12, 26.48], [7.3, 8.29, 26.49], [1.09, 10.14, 24.97], [5.01, 8.28, 24.92], [2.64, 8.29, 24.8], [7.3, 8.29, 24.08], [5.25, 10.12, 23.35], [2.09, 10.15, 22.66], [7.54, 10.13, 22.49], [3.63, 8.29, 22.49], [5.22, 10.14, 20.94], [1.3, 8.29, 20.91], [6.78, 8.29, 20.65], [3.6, 8.29, 20.08], [1.6, 10.05, 19.15], [6.33, 10.12, 18.77], [3.9, 10.06, 18.51], [7.82, 8.3, 18.3]], "relaxed_positions_A": [[3.91, 4.17, 6.77], [0.0, 1.36, 6.77], [1.96, 2.77, 6.75], [1.96, 1.38, 8.69], [1.96, 4.15, 8.69], [0.0, 0.0, 8.65], [0.0, 4.15, 10.62], [3.91, 1.38, 10.62], [1.96, 2.77, 10.64], [1.96, 1.38, 12.59], [1.96, 4.15, 12.59], [0.01, 11.06, 12.57], [0.0, 4.13, 14.53], [0.0, 1.4, 14.53], [1.98, 2.76, 14.55], [1.99, 1.4, 16.53], [1.99, 4.13, 16.53], [7.82, 11.07, 16.31], [3.91, 9.7, 6.77], [0.0, 6.89, 6.77], [1.96, 8.3, 6.75], [1.96, 6.92, 8.69], [1.96, 9.68, 8.69], [0.0, 5.53, 8.65], [0.0, 9.68, 10.62], [3.91, 6.91, 10.62], [1.96, 8.3, 10.64], [1.97, 6.91, 12.59], [1.97, 9.68, 12.59], [0.01, 5.54, 12.57], [0.02, 9.65, 14.53], [0.02, 6.94, 14.53], [1.95, 8.3, 14.62], [1.86, 6.89, 16.73], [1.86, 9.7, 16.73], [7.82, 5.52, 16.31], [0.0, 4.17, 6.77], [3.91, 1.36, 6.77], [5.87, 2.77, 6.75], [5.87, 1.38, 8.69], [5.87, 4.15, 8.69], [3.91, 0.0, 8.65], [3.91, 4.15, 10.62], [0.0, 1.38, 10.62], [5.87, 2.77, 10.64], [5.88, 1.38, 12.58], [5.88, 4.15, 12.58], [3.91, 0.0, 12.58], [3.93, 4.14, 14.53], [3.94, 1.39, 14.53], [5.87, 2.76, 14.57], [5.84, 1.38, 16.58], [5.84, 4.15, 16.58], [3.9, 0.02, 16.4], [0.0, 9.7, 6.77], [3.91, 6.89, 6.77], [5.87, 8.3, 6.75], [5.87, 6.92, 8.69], [5.87, 9.68, 8.69], [3.91, 5.53, 8.65], [3.91, 9.68, 10.62], [0.0, 6.91, 10.62], [5.87, 8.3, 10.64], [5.85, 6.91, 12.6], [5.85, 9.68, 12.6], [3.91, 5.53, 12.58], [3.88, 9.66, 14.59], [3.88, 6.93, 14.59], [5.86, 8.3, 14.54], [5.9, 6.91, 16.57], [5.9, 9.68, 16.57], [3.9, 5.51, 16.4], [4.87, 2.77, 29.01], [0.94, 0.92, 28.97], [6.38, 0.92, 29.16], [3.24, 0.92, 28.34], [1.14, 2.76, 27.54], [5.77, 2.77, 26.86], [3.39, 2.76, 26.55], [7.26, 0.92, 26.56], [1.05, 2.77, 25.04], [4.97, 0.91, 24.99], [2.6, 0.92, 24.87], [7.26, 0.93, 24.14], [5.21, 2.75, 23.42], [2.06, 2.76, 22.63], [7.54, 2.77, 22.51], [3.62, 0.94, 22.51], [5.23, 2.76, 20.9], [1.38, 0.78, 20.97], [6.82, 0.93, 20.8], [3.58, 0.95, 19.99], [1.55, 2.76, 18.45], [6.27, 2.76, 18.5], [3.88, 2.77, 18.39], [0.0, 0.92, 18.59], [4.87, 6.45, 29.01], [0.94, 4.6, 28.97], [6.38, 4.61, 29.16], [3.24, 4.6, 28.34], [1.14, 6.45, 27.54], [5.77, 6.45, 26.86], [3.39, 6.45, 26.55], [7.26, 4.61, 26.56], [1.05, 6.46, 25.04], [4.97, 4.6, 24.99], [2.6, 4.61, 24.87], [7.26, 4.61, 24.14], [5.21, 6.44, 23.42], [2.06, 6.44, 22.7], [7.51, 6.47, 22.56], [3.62, 4.58, 22.51], [5.22, 6.43, 21.0], [1.38, 4.74, 20.97], [6.82, 4.59, 20.8], [3.58, 4.58, 19.99], [1.58, 6.53, 19.19], [6.32, 6.47, 18.82], [3.91, 6.56, 18.56], [0.0, 4.61, 18.59], [4.87, 10.14, 29.01], [0.94, 8.29, 28.97], [6.38, 8.3, 29.16], [3.24, 8.29, 28.34], [1.14, 10.13, 27.54], [5.77, 10.14, 26.86], [3.39, 10.13, 26.55], [7.26, 8.3, 26.56], [1.05, 10.14, 25.04], [4.97, 8.28, 24.99], [2.6, 8.3, 24.87], [7.26, 8.3, 24.14], [5.21, 10.12, 23.42], [2.06, 10.15, 22.7], [7.51, 10.13, 22.56], [3.61, 8.29, 22.54], [5.22, 10.15, 21.0], [1.29, 8.29, 20.95], [6.77, 8.29, 20.75], [3.59, 8.29, 20.15], [1.59, 10.06, 19.19], [6.32, 10.11, 18.82], [3.91, 10.03, 18.56], [7.78, 8.29, 18.4]], "largest_force_eV_per_A": 0.028}, "run_times": ["structure search with the learned potential PET-MAD and D3 (144 atoms): 182 s on 16 vCPUs (AMD EPYC).", "r²SCAN+rVV10 relaxation of a slab in our DFT code, 3 runs (72 to 144 atoms): 89 to 270 s each on 16 vCPUs (Intel Xeon).", "r²SCAN+rVV10 single point of a slab in our DFT code, 3 runs (72 to 144 atoms): 63 to 626 s each on 16 vCPUs (Intel Xeon)."]}